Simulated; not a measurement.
{"formula": "BiCoF6", "space_group": "P-1", "property": "lattice thermal conductivity", "of": {"temperature_K": 300}, "method": {"name": "harmonic phonons by finite displacements in r²SCAN+U", "program": "Our DFT code for the forces and phonopy 4.13 for the interpolation, with our own scripts for the force constants and sums", "known_error": "In our tests of r²SCAN, 11 of 136 crystals with a measured structure had an imaginary mode, and in 7 crystals whose lowest mode was at 20i to 73i cm⁻¹, VASP's lay within 9 cm⁻¹ of it."}, "notes": ["Wavevectors q are in the reciprocal axes of the conventional cell.", "The vibrations are calculated without spin–orbit coupling, which can shift them with such heavy atoms.", "The remaining notes are on the crystal's structure and ground state.", "In our tests on five chlorides and bromides, the gap in r²SCAN with a U was up to 1.5 eV too narrow. We have tested no fluoride, whose gap may be several eV too narrow.", "r²SCAN+U can choose the wrong magnetic order, or give one to a crystal that really has none.", "With a U, an order of the d orbitals can distort a crystal far more than it really does."], "caution": "Some of these results are doubtful; see the notes after them.", "values": {"conductivity_W_per_m_K": null}, "structure": {"cell": {"a": 5.222, "b": 5.241, "c": 5.745, "alpha": 63.33, "beta": 63.3, "gamma": 60.85}, "sites": [["Bi", "1a", 0, 0, 0], ["Co", "1h", 0.5, 0.5, 0.5], ["F", "2i", 0.1308, 0.4212, 0.7293], ["F", "2i", 0.2794, 0.8718, 0.2689], ["F", "2i", 0.4158, 0.7186, 0.7319]], "relaxed_in": "r²SCAN+U (U = 2.3 eV on Co)", "starting_structure": "a calculated one, made by putting other elements into a structure from the Materials Project or the Crystallography Open Database and relaxing it with the learned potential PET-OMat"}, "ground_state": {"method": "r²SCAN+U", "program": "our DFT code", "energy_above_hull_meV_per_atom": 51, "magnetic_order": "antiferromagnetic"}, "notes_on_the_results": {"notes": ["No conductivity was calculated, since the Boltzmann equation needs every phonon to be real.", "There are imaginary modes at 7 of the 8 wavevectors that were calculated. The lowest calculated mode is 310i cm⁻¹ at q = (0, 1/2, 0). It has 95% of its kinetic energy on F. F moves furthest. So the crystal, as calculated, would distort at 0 K.", "In a magnet with a gap, an imaginary mode of over half the spectrum's highest frequency may mean that the electrons' calculated state is itself unstable, or nearly so, to another order of charges or orbitals. Its size may then be far off, and it needn't show that the real crystal distorts.", "Its d or f orbitals are ordered, and how its modes split depends on which of their states the search found.", "The remaining notes are on the crystal's structure and ground state.", "The crystal's relaxation began in space group R-3 with 8 atoms in the primitive cell, and didn't keep that symmetry."]}, "run_times": {"this_property": ["Our DFT code, r²SCAN+U single point, 124 runs (spin-polarised): from 17 s (16 atoms, 108 k-points) to 65 s (32 atoms, 54 k-points) on 16 vCPUs (AMD EPYC), summing to 82 min.", "Our DFT code, PBEsol+U single point, 4 runs (16 atoms, spin-polarised): from 11 s (24 k-points, light settings) to 16 s (48 k-points) on 4 vCPUs (AMD EPYC), summing to 54 s.", "Our DFT code, PBEsol+U single point (16 atoms, 168 k-points, spin-polarised): 26 s on 16 vCPUs (AMD EPYC).", "Our DFT code, PBEsol+U search for the lowest filling of the orbitals, 2 runs (16 atoms, 12 k-points, spin-polarised, light settings): 8 to 34 s each on 4 vCPUs (AMD EPYC).", "Our DFT code, PBEsol+U relaxation (16 atoms, 48 k-points, spin-polarised, 8 steps): 19 s on 16 vCPUs (AMD EPYC).", "Our DFT code, PBEsol+U single point with band energies, 2 runs (16 atoms, 168 k-points, spin-polarised): 24 s (bands at 59 k-points) and 36 s (bands at 145 k-points) on 16 vCPUs (AMD EPYC).", "Our DFT code, PBEsol+U DFPT permittivity and Born charges with their ground state (16 atoms, 108 k-points, further k-points of its own for the field's response, spin-polarised): 4.6 min on 16 vCPUs (AMD EPYC).", "phonopy, phonon spectrum and thermal properties from given force constants (8 atoms): 5 s on 4 vCPUs (AMD EPYC).", "phonopy, phonon density of states from given force constants (8 atoms): 3 s on 4 vCPUs (AMD EPYC).", "Together these used 24 vCPU-hours."]}}